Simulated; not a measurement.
{"formula": "LiPd2Ge", "space_group": "Fm-3m", "property": "sound speeds, the Debye temperature, and rough estimates of the thermal conductivity", "method": {"name": "Christoffel's equation for sound, starting from the crystal as relaxed in PBE", "program": "dft", "run_in": "PBE", "by_quantity": ["Debye temperature, longitudinal speed of sound, transverse speed of sound: PBE, from the elastic constants"], "in_general": "The elastic constants, from strained cells in the ground state's own method, give the speeds and the Debye temperature. Cahill's model gives the conductivity of a glass, and Slack's formula a rough one for the crystal, with no scattering calculated and the anharmonicity guessed from Poisson's ratio. In our test on 51 measured crystals, with r²SCAN's elastic constants, Slack's was typically off by a factor of 2.6, either way. The ground state's own program gives the stresses. Our own scripts fit the elastic constants to them, and apply the published formulas."}, "structure": {"cell": {"a": 6.08}, "sites": [["Li", "4a", 0, 0, 0], ["Pd", "8c", 0.25, 0.25, 0.25], ["Ge", "4b", 0.5, 0.5, 0.5]], "relaxed_in": "PBE", "starting_structure": "a calculated one from the Materials Project"}, "values": {"longitudinal_sound_speed_of_a_polycrystal_in_km/s": 4.34, "shear_sound_speed_of_a_polycrystal_in_km/s": 1.88, "Debye_mean_of_the_sound_speeds_in_km/s": 1.99, "highest_sound_speed_in_any_direction_in_km/s": 4.92, "lowest_sound_speed_in_any_direction_in_km/s": 1.0, "acoustic_impedance_of_a_polycrystal_in_MRayl": 37.5, "Debye_temperature_from_the_elastic_constants_in_K": 246, "least_lattice_thermal_conductivity_at_300_K_by_Cahill's_model_in_W/(m_K)": 0.71, "lattice_thermal_conductivity_at_300_K_by_Slack's_formula_in_W/(m_K)": null}, "notes_on_the_results": {"notes": ["Sound, from the elastic constants by the DFT code's PBE: in a polycrystal 4.34 km/s lengthwise and 1.88 in shear, from a bulk modulus of 122 GPa, a shear modulus of 30.4 GPa and a density of 8.64 g/cm³. Its acoustic impedance is 37.5 MRayl.", "The three waves' speeds in km/s are 3.93, 2.75 and 2.75 along a. Over all directions they range from 1.00 to 4.92.", "Debye temperature: 246 K, from a mean speed of 1.99 km/s, which is over the single crystal's directions and weights the slowest waves most.", "Cahill's model gives 0.71 W/(m K) at 300 K for the conductivity that its lattice would have as a glass, which is roughly the least that it could have.", "In PBE it is a metal, whose electrons carry and scatter heat, so Slack's estimate is left out."]}, "run_times": {"this_calculation": ["PBE relaxation in a fixed cell for the elastic constants, 2 runs (4 atoms, 17×17×17 k-mesh, 3 steps): 12 to 14 s each on 16 vCPUs."]}}